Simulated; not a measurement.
{"formula": "K2TaNbO6", "space_group": "P4mm", "property": "band gap", "method": {"name": "HSE06, without phonons or spin–orbit coupling, but for the values that name the coupling", "program": "dft", "known_error": "In our tests on 25 oxides of early transition metals to which it gave 2 to 4 eV, HSE06 missed the measured gap, mostly an edge of absorption, by 0.4 eV on average, and was usually too wide."}, "notes": ["The change that spin–orbit coupling makes to the gap is from HSE06 made self-consistent with it."], "values": {"band_gap_eV": 3.2, "gap_type": "indirect", "valence_top_at": "Z", "conduction_bottom_at": "Γ", "least_direct_gap_eV": 3.23, "least_direct_gap_at": "Γ", "band_gap_with_spin_orbit_eV": 3.18, "least_direct_gap_with_spin_orbit_eV": 3.22}, "measured": ["Measured on KTa0.5Nb0.5O3 (alloy): band gap 3.6 eV."], "structure": {"cell": {"a": 5.633, "c": 4.044}, "sites": [["K", "2c", 0.5, 0, 0], ["Ta", "1a", 0, 0, 0.4922], ["Nb", "1b", 0.5, 0.5, 0.4821], ["O", "1a", 0, 0, 0.0196], ["O", "1b", 0.5, 0.5, 0.0222], ["O", "4d", 0.2498, 0.2498, 0.5179]], "relaxed_in": "r²SCAN", "starting_structure": "a calculated one from the Alexandria database"}, "ground_state": {"method": "r²SCAN", "program": "dft", "energy_above_hull_meV_per_atom": 2, "band_gap_eV": 2.27, "band_gap_with_spin_orbit_eV": 2.25, "magnetic_order": "none"}, "run_times": {"this_property": ["HSE06 single point, 2 runs (10 atoms): 4 s (36 k-points) and 5 s (64 k-points) on 16 vCPUs (AMD EPYC).", "HSE06+SOC single point (10 atoms, 36 k-points): 14 s on 16 vCPUs (AMD EPYC).", "Together these used 6.1 vCPU-minutes."]}}